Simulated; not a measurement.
{"material": "P4₁2₁2 SiO₂(001) on Fm-3m TaN(100)", "what": "A dielectric film's permittivity, and the inverse capacitance of its ideal interface, calculated in r²SCAN+rVV10", "check_against_measurements": "The interface capacitance from this method failed its check against measurements, so it is only an ideal, abrupt interface's and shouldn't be taken for a real device's. On six measured capacitors it did worse than guessing, being about 60 m²/F too low for two of amorphous Al₂O₃, for which sapphire stood in, and from 7 too low to 9 too high for the others. The permittivities were far better than guessing, but also missed the bars that were set beforehand: the static one through a few crystals with soft modes, and the electronic one narrowly.", "cell": {"method": "Both lattices are from r²SCAN+rVV10 in VASP, and the electrode is strained to fit the film. This is the pair's smallest fit, whose faces needn't be those that would grow. The learned potential PET-MAD, with D3's dispersion, relaxed 32 placings and chose the endings and how the two lie. r²SCAN+rVV10 in our DFT code then relaxed the stack to 0.01 eV/Å, within any symmetry that it nearly had, and with the electrode's last 3 Å held where that potential left it. The DFT runs have no spin. It wasn't searched for unstable modes, and nothing tests whether the two would react.", "film": {"bulk_lattice_lengths_A": [4.954, 4.954, 6.855], "atoms": 90, "thickness_between_outer_atoms_A": 25.9, "plane_at_the_interface_before_relaxing": "2 O"}, "electrode": {"bulk_lattice_lengths_A": [4.389, 4.389, 4.389], "atoms": 50, "thickness_between_outer_atoms_A": 9.4, "plane_at_the_interface_before_relaxing": "5 Ta and 5 N", "strain_in_the_plane": "+1.0% and +1.0%"}, "shortest_distance_across": "1.96 Å, from the electrode's Ta to the film's O"}, "definitions": "The permittivity is along the film's normal. For a film of thickness t, 1/C per area is t/(ε ε₀) plus this one interface's inverse capacitance, and a capacitor's other interface adds its own. t counts from where the film would begin if all its atoms had the density of its middle, and each Å by which that plane is moved into the film adds 11.29/ε m²/F. A negative value only means that the film acts thinner than t. The added oxide thickness is the same quantity in Å of SiO₂. The electrode's imperfect screening is included. A small part of that, the Fermi level's rise within its bands, was worked out from its levels outside the program. Here t counts from 1.56 Å above the electrode's highest atom. Our DFT code's own output counts t from the input's dielectric_boundary, midway between the two sides, and lacks that small part, so it prints another value.", "with_relaxed_ions": {"method": "r²SCAN+rVV10, on 4×4 k-points with 0.15 eV of Gaussian smearing. A charged sheet over the film draws in 3×10¹² electrons per cm², and the values come from a straight line through the potential's change in the film. The ions relax in its field, at 0 K, with the film free along its normal and in shear but clamped in its plane. Constant forces cancel those that the first relaxation left.", "program": "Our DFT code (PAW, 500 eV)", "known_error": "The permittivity was a median of 4% from measurements at room temperature, on 39 crystals, but four of the five measured above 30 came out 18 to 110% too high. The inverse capacitance failed its check, and in trials on about 40 stacks a thicker film, a tighter relaxation or an electrode's finer k-mesh moved it by up to 0.8 m²/F, but for one that then fell into another structure.", "errors_from_the_lines_bend_and_any_leak_alone": {"permittivity": 0.03, "inverse_capacitance_m2_per_F": 0.3}, "static_permittivity": 3.87, "inverse_interface_capacitance_m2_per_F": -1.0, "added_oxide_thickness_A": -0.3}, "with_frozen_ions": {"method": "r²SCAN+rVV10, on 4×4 k-points with 0.15 eV of Gaussian smearing. A charged sheet over the film draws in 3×10¹² electrons per cm², and the values come from a straight line through the potential's change in the film. The ions are frozen.", "program": "Our DFT code (PAW, 500 eV)", "known_error": "The permittivity was 5% too high on average, against 36 measured crystals. This inverse capacitance wasn't compared with measurements. A k-mesh twice as fine moved it by up to 0.3 m²/F on ten electrodes. VASP repeated it within 0.5 on five of the six stacks that had a value in both codes.", "errors_from_the_lines_bend_and_any_leak_alone": {"permittivity": 0.001, "inverse_capacitance_m2_per_F": 0.04}, "electronic_permittivity": 2.25, "inverse_interface_capacitance_m2_per_F": 0.6, "added_oxide_thickness_A": 0.2}, "bulk_crystal": {"method": "The dielectric response of the film's bulk crystal in r²SCAN+rVV10, along the film's normal, at 0 K and in a fixed cell", "program": "our DFT code", "known_error": "Against measurements, the electronic value was 5% too high on average (41 crystals). The static one was a median of 5% off (43), but up to 60% too high where a mode is soft, and over three times too high in rutile.", "pressure_at_this_lattice_GPa": -0.6, "static_permittivity": 3.85, "electronic_permittivity": 2.24}, "structure": {"about": "As relaxed above. The first 90 atoms are the film's.", "cell_in_the_plane_A": [[4.954, 4.954], [-4.954, 4.954]], "symbols": "O Si O O Si O O Si O O Si O O Si O O Si O O Si O O Si O O Si O O Si O O Si O O Si O O Si O O Si O O Si O O Si O O Si O O Si O O Si O O Si O O Si O O Si O O Si O O Si O O Si O O Si O O Si O O Si O O Si O O Si O Ta N Ta N Ta N Ta N Ta N Ta N Ta N Ta N Ta N Ta N Ta N Ta N Ta N Ta N Ta N Ta N Ta N Ta N Ta N Ta N Ta N Ta N Ta N Ta N Ta N", "positions_A": "-4.09 6.74 42.83; -4.38 5.98 41.55; 1.50 4.34 40.86; 0.92 1.79 40.10; 1.50 3.19 39.67; 3.04 3.13 39.18; 0.61 3.80 38.46; 4.10 3.75 38.13; -1.21 5.42 37.56; -0.95 7.89 36.74; -1.40 6.40 36.30; -2.96 6.39 35.88; -0.51 5.94 35.04; 0.97 0.90 34.76; 1.30 4.25 34.20; 1.14 1.77 33.40; 1.53 3.27 32.94; 3.08 3.33 32.50; 0.62 3.69 31.68; 4.08 3.83 31.34; -1.15 5.43 30.83; -1.07 7.91 30.00; -1.42 6.39 29.57; -2.98 6.31 29.16; -0.52 5.96 28.30; 0.99 0.89 27.97; 1.24 4.25 27.37; 1.25 1.74 26.63; 1.52 3.26 26.13; 3.07 3.38 25.67; 0.57 3.60 24.87; 4.11 3.85 24.54; -1.15 5.41 24.04; -0.96 7.89 23.21; -1.38 6.39 22.78; -2.95 6.42 22.39; -0.51 5.91 21.51; 1.01 0.97 21.23; 1.25 4.30 20.37; 1.28 1.74 19.83; 1.46 3.21 19.20; 2.95 3.32 18.59; 0.40 3.43 17.98; -0.75 8.50 17.58; -1.25 5.26 17.04; 3.86 5.63 41.27; 2.36 5.66 40.95; -3.75 4.48 41.24; 1.56 6.95 40.59; -3.34 3.55 40.03; -1.83 3.77 39.50; 0.63 8.58 38.75; -0.97 3.95 38.14; 3.74 5.31 37.84; -1.41 2.85 37.04; -1.53 1.32 36.57; 1.91 6.01 36.06; -0.53 1.03 35.34; 1.06 5.76 34.71; -3.70 4.31 34.40; 1.49 6.78 33.54; -3.33 3.38 33.12; -1.81 3.66 32.66; 0.64 8.65 31.87; -0.94 3.91 31.32; 3.80 5.38 30.97; -1.40 2.91 30.14; -1.52 1.36 29.70; 1.92 6.01 29.23; -0.54 1.08 28.45; 1.03 5.76 27.90; -3.71 4.28 27.64; 1.45 6.78 26.73; -3.34 3.38 26.35; -1.82 3.67 25.91; 0.65 8.70 25.11; -0.98 3.89 24.55; 3.83 5.39 24.14; -1.54 2.91 23.39; -1.54 1.37 22.90; 1.94 5.90 22.38; -0.52 1.22 21.66; 1.03 5.74 21.05; -3.72 4.33 21.01; 1.44 6.86 19.97; -3.38 3.49 19.68; -1.87 3.85 19.22; 0.52 8.85 18.52; -1.18 3.81 17.75; -1.95 2.68 16.89; -2.38 2.59 6.35; 3.57 5.56 6.00; 3.58 5.59 8.26; -2.36 2.62 8.47; -2.37 2.46 10.75; 3.46 5.50 10.44; 3.73 5.64 12.69; -2.28 2.70 12.90; -2.45 2.64 15.00; 3.64 5.67 14.86; 0.60 1.60 6.35; -3.36 4.57 6.00; -3.36 4.60 8.26; 0.61 1.63 8.47; 0.54 1.53 10.69; -3.25 4.56 10.50; -3.37 4.69 12.78; 0.68 1.84 12.80; 0.68 1.50 14.81; -3.34 4.55 15.00; 1.59 4.57 6.35; 2.58 2.59 6.00; 2.59 2.61 8.26; 1.60 4.60 8.47; 1.44 4.60 10.71; 2.59 2.63 10.67; -2.26 7.61 13.06; 1.77 4.64 12.86; 1.70 4.43 14.89; 2.47 2.53 15.35; -0.39 8.53 6.35; 0.60 6.55 6.00; 0.61 6.58 8.26; -0.38 8.56 8.47; -0.28 8.72 10.65; 0.52 6.65 10.47; 0.72 6.56 12.72; -0.33 8.51 12.77; -0.53 8.50 15.08; 0.72 6.55 14.98; -1.39 5.56 6.35; -0.39 3.58 6.00; -0.38 3.61 8.26; -1.37 5.59 8.47; -1.35 5.49 10.74; -0.44 3.47 10.42; -0.29 3.81 12.63; -1.35 5.69 12.95; -1.25 5.76 15.14; -0.27 3.67 14.84"}, "notes_on_the_results": {"warnings": ["At the interface, 1 O of the film's atoms lost at least half of their bonds within it."]}, "run_times": ["structure search with the learned potential PET-MAD and D3 (140 atoms): 302 s on 16 vCPUs (Intel Xeon).", "r²SCAN+rVV10 relaxation of the stack in our DFT code (140 atoms): 1,724 s on 16 vCPUs (Intel Xeon).", "r²SCAN+rVV10 gating of the stack with frozen ions in our DFT code (140 atoms): 712 s on 16 vCPUs (AMD EPYC).", "r²SCAN+rVV10 gating of the stack with relaxed ions in our DFT code (140 atoms): 1,962 s on 32 vCPUs (AMD EPYC).", "r²SCAN+rVV10 dielectric response of the bulk crystal in our DFT code (12 atoms): 39 s on 16 vCPUs (AMD EPYC)."]}